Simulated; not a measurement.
{"formula": "LiVO2(TeO3)", "space_group": "P2_12_12_1", "property": "point defect", "of": {"defect": "V vacancy"}, "method": {"name": "DD-RSH-CAM supercell at one k-point, with the atoms held where r²SCAN left them after a search in PBEsol, and corrected for its size", "program": "VASP 6.6.1, with our DFT code for the band gap and the permittivities, and pydefect 0.10.1 for the correction"}, "notes": ["Charges from +3 to −5 were calculated, in a supercell of 64 atoms whose images lie 9.8 Å apart. There, at one mean-value k-point, away from Γ, VASP relaxed 79 defect structures with PBEsol, and then, with r²SCAN, the best at each charge that the defect held. A relaxation stops, often at its first step in the second functional, once it is predicted to gain under 4 meV more in the first or 8 meV in the second, and that gain is counted. One that runs out of steps may have up to 50 meV left. The size correction (after Kumagai and Oba) uses a static permittivity of 11 to 21 by axis.", "Each charge's spin was chosen at a k-point that splits degenerate levels, and in PBEsol unless another came close there, so a higher one may be the true one. Only the nearest neighbours are listed, so longer bonds may be left out.", "The remaining notes are on the crystal's structure and ground state.", "In a chromate or an alkali metal's vanadate, the gap in r²SCAN can be too wide, as four were by 15 to 23% in our tests."], "caution": "Some of these results are doubtful; see the notes after them.", "structure": {"cell": {"a": 5.132, "b": 8.331, "c": 9.577}, "sites": [["Li", "4a", 0.037, 0.1195, 0.0262], ["V", "4a", 0.0419, 0.4767, 0.1482], ["Te", "4a", 0.037, 0.1845, 0.6466], ["O", "4a", 0.1589, 0.508, 0.3094], ["O", "4a", 0.1647, 0.0238, 0.5312], ["O", "4a", 0.1843, 0.6758, 0.0811], ["O", "4a", 0.2156, 0.1006, 0.8077], ["O", "4a", 0.2124, 0.3244, 0.0897]], "relaxed_in": "r²SCAN", "starting_structure": "a calculated one from the Materials Project"}, "values": {"host_band_gap_eV": 5.25, "stable_charges": null, "transition_levels": [{"charges": "+3/-1", "above_valence_band_eV": null, "below_conduction_band_eV": null}, {"charges": "-1/-3", "above_valence_band_eV": 3.19, "below_conduction_band_eV": 2.05}, {"charges": "-3/-5", "above_valence_band_eV": 3.86, "below_conduction_band_eV": 1.38}]}, "ground_state": {"method": "r²SCAN", "program": "our DFT code", "energy_above_hull_meV_per_atom": 0, "magnetic_order": "none"}, "notes_on_the_results": {"notes": ["VASP then ran DD-RSH-CAM on ten of the defect's structures and on the perfect cell, with the atoms held. Those are the states that were stable in r²SCAN or might become so, and the hybrid hasn't tested any other charge. The valence-band top is the perfect cell's highest level, moved by r²SCAN's step from its k-point to the true top, and the gap of 5.2 eV is DD-RSH-CAM's by our DFT code. These values leave out spin–orbit coupling, which hardly changes the ground state's gap. DD-RSH-CAM's share of exact exchange falls from 100% at short range to 23% at long range, which is the inverse of the crystal's electronic permittivity, and is half way between at 0.4 Å. Where a band edge is made of d levels whose shell isn't full, DD-RSH-CAM's gap can be far too wide: by 1 to 3 eV in the monoxides from MnO to NiO (Liu et al., 2020, J. Phys.: Condens. Matter 32, 015502). In our tests it is 0.7 eV too wide in TiO₂, whose shell is empty, and in LiCoO₂, whose cobalt has no moment, it is 6.5 eV where HSE06 gives 4.2.", "The study in r²SCAN has these doubts. At a charge of +2, but for the move of the valence-band top to HSE06's, holes are bound hardly more deeply than in the perfect crystal, if at all, and may lie on the host. So that charge isn't counted. The closed shell at a charge of +1 came out unstable beside a stable open one, from whose structure it wasn't started. So a lower form or spin of it may have been missed, and its energy and levels aren't settled. Whether a charge more positive than +1 is stable isn't known, since that turns on an energy that this method can't give. The hybrid ran only on its structures, so a level beside a charge of +2 and +1 isn't settled here either.", "As the Fermi level rises through the gap, the defect's charge seems to go from +3 to −1, then −3, then −5. (+3/−1) isn't settled, and came out 2.00 eV above the valence-band top and 3.24 eV below the conduction-band bottom. It takes more than one electron at once (negative U), and there the charge +2 lies 0.10 eV higher, +1 lies 1.12 eV higher and 0 lies 0.12 eV higher. (−1/−3) lies 3.19 eV above the valence-band top and 2.05 eV below the conduction-band bottom. It takes more than one electron at once (negative U), and there the charge −2 lies 0.40 eV higher. (−3/−5) lies 3.86 eV above the valence-band top and 1.38 eV below the conduction-band bottom. It takes more than one electron at once (negative U), and there the charge −4 lies 0.50 eV higher.", "Counting from the valence-band top, the study from r²SCAN's energies, in HSE06's gap of 4.0 eV, has (+3/+2) at 1.21 eV; (+2/0) at 1.31 eV; (0/−1) at 1.49 eV; (−1/−3) at 2.04 eV; (−3/−5) at 3.04 eV. That puts (+3/+2) 2.81 eV, (+2/0) 2.71 eV, (0/−1) 2.53 eV, (−1/−3) 1.98 eV and (−3/−5) 0.98 eV below HSE06's conduction-band bottom. Not all of that study's levels are settled.", "At a charge of −5, one Te atom nearby moves 1.0 Å towards the site, and then has 3 O at 1.81 to 1.97 Å. At a charge of −3, one O atom nearby moves 2.1 Å away from the site, and then has 1 Te at 1.83 Å and 1 Li at 2.03 Å. At a charge of −1, with two unpaired electrons and 94% of the atoms' spin on two O, one O atom nearby moves 1.6 Å, into the empty site, and then has 1 O at 1.23 Å. At a charge of +3, one O atom nearby moves 2.0 Å, and then has 2 O at 1.45 Å, while one other O atom moves 1.8 Å.", "At a charge of +3, DD-RSH-CAM leaves a force of 2.2 eV/Å, net of any in the perfect cell, on an atom, so that state might gain up to some tenths of an eV by relaxing.", "At a charge of +3, −3 and −5 at least one starting structure didn't settle, or rearranged the whole cell, and is left out. At a charge of −3 or above, the vacancy's holes can bond the anions around it in many ways. So further starting structures brought those anions together, or moved one towards the empty site. The most promising new structures, if any, were also relaxed in r²SCAN, and count where it finds them clearly lower. A still lower one isn't ruled out. At a charge of −5 the correction for the cell's size is 3.5 eV. It takes the charge as a point, and hasn't been tested here at so high a charge, so what rests on that state is less sure than usual.", "In the study in r²SCAN, the last electron at a charge of −5 is bound hardly more deeply, if at all, than one that traps itself in the perfect crystal, which gains 1.10 eV with its self-interaction avoided. So it may belong or pass to the host, and that charge may not be stable.", "The remaining notes are on the crystal's structure and ground state.", "Learned potentials relaxed some other structures of this formula and put them higher, and DFT didn't calculate them, so one may still be lower."], "on_the_method": {"known_error": "This sort of defect wasn't checked systematically, but donors' levels deeper than 0.1 eV were 0.4 eV from measured ones on average, and anion vacancies' 0.2 eV."}}, "run_times": {"this_property": ["Our DFT code, r²SCAN DFPT permittivity and Born charges with their ground state (32 atoms, 24 k-points, further k-points of its own for the field's response): 31 s on 16 vCPUs (Intel Xeon).", "Our DFT code, RPA@r²SCAN dielectric matrix at one q-point with its ground state (32 atoms, 2 k-points, 1,708 empty bands, 150 eV screening cutoff): 1.8 min on 16 vCPUs (Intel Xeon).", "Our DFT code, DD-RSH-CAM single point (32 atoms, 45 k-points): 9.0 min on 16 vCPUs (Intel Xeon).", "Our DFT code, r²SCAN single point (32 atoms, 24 k-points): 14 s on 4 vCPUs (Intel Xeon).", "Our DFT code, HSE06 single point (32 atoms, 45 k-points): 3.2 min on 16 vCPUs (Intel Xeon).", "Our DFT code, r²SCAN single point with band energies (32 atoms, 54 k-points, bands at 4 k-points): 7 s on 16 vCPUs (AMD EPYC).", "Our DFT code, r²SCAN DFPT Γ-point phonons, permittivity and Born charges with their ground state (32 atoms, 24 k-points, further k-points of its own for the field's response): 2.3 min on 16 vCPUs (Intel Xeon).", "pydefect, finite-size charge corrections, 110 runs: 1 to 4 s each on 4 vCPUs, summing to 4.6 min.", "Its runs, timed or not, include those on the perfect crystal, and the semilocal search for the defect's structures."]}}